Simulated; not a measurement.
{"formula": "C9H9N3O6RbS2V", "space_group": "P-1", "property": "electric field gradients and quadrupole couplings", "method": {"name": "r²SCAN+rVV10", "program": "dft", "known_error": "In our tests on 74 crystals, 83 quadrupole couplings of various elements lay typically 10% from the measured ones, and within 25% four times in five, though small ones can be far off."}, "notes": ["The gradients are for atoms at rest. Vzz is the tensor's principal value of largest size. A coupling is the size of eQVzz/h, for the isotope's tabulated quadrupole moment Q (Stone, IAEA, INDC(NDS)-0833, 2021). A site's number counts its element's sites in the structure's order.", "Our tests had no ²H, and no ¹⁴N in a molecule. Where water or a CH₃, NH₃ or NH₄ group turns, a measured coupling is an average, and can be far smaller.", "The remaining notes are on the crystal's structure and ground state.", "The gap in r²SCAN+rVV10 is typically 20 to 30% too narrow, by our tests."], "caution": "Some of these results are doubtful; see the notes after them.", "values": {"sites": {"Rb": {"Vzz_1e21_V_per_m2": -3.29, "asymmetry": 0.98, "isotope": "87Rb", "quadrupole_coupling_size_MHz": 10.6, "highest_NQR_line_MHz": 6.11}, "V": {"Vzz_1e21_V_per_m2": -6.82, "asymmetry": 0.52, "Vzz_axis": "towards a neighbouring O", "isotope": "51V", "quadrupole_coupling_size_MHz": 8.58, "highest_NQR_line_MHz": 1.79}, "C1": {"Vzz_1e21_V_per_m2": 1.72, "asymmetry": 0.84}, "C2": {"Vzz_1e21_V_per_m2": 3.1, "asymmetry": 0.03}, "C3": {"Vzz_1e21_V_per_m2": 3.37, "asymmetry": 0.46}, "C4": {"Vzz_1e21_V_per_m2": 3.5, "asymmetry": 0.16}, "C5": {"Vzz_1e21_V_per_m2": 1.61, "asymmetry": 0.4}, "C6": {"Vzz_1e21_V_per_m2": 2.68, "asymmetry": 0.93}, "C7": {"Vzz_1e21_V_per_m2": 2.25, "asymmetry": 0.31}, "C8": {"Vzz_1e21_V_per_m2": -3.32, "asymmetry": 0.68}, "C9": {"Vzz_1e21_V_per_m2": 3.66, "asymmetry": 0.29}, "O1": {"Vzz_1e21_V_per_m2": -3.71, "asymmetry": 0.93, "isotope": "17O", "quadrupole_coupling_size_MHz": 2.3, "highest_NQR_line_MHz": 0.615}, "O2": {"Vzz_1e21_V_per_m2": -14.7, "asymmetry": 0.8, "isotope": "17O", "quadrupole_coupling_size_MHz": 9.09, "highest_NQR_line_MHz": 2.49}, "O3": {"Vzz_1e21_V_per_m2": -21.9, "asymmetry": 0.71, "isotope": "17O", "quadrupole_coupling_size_MHz": 13.6, "highest_NQR_line_MHz": 3.77}, "O4": {"Vzz_1e21_V_per_m2": -21.3, "asymmetry": 0.81, "isotope": "17O", "quadrupole_coupling_size_MHz": 13.2, "highest_NQR_line_MHz": 3.6}, "O5": {"Vzz_1e21_V_per_m2": 5.49, "asymmetry": 0.41, "isotope": "17O", "quadrupole_coupling_size_MHz": 3.4, "highest_NQR_line_MHz": 0.989}, "O6": {"Vzz_1e21_V_per_m2": 12.3, "asymmetry": 0.77, "isotope": "17O", "quadrupole_coupling_size_MHz": 7.61, "highest_NQR_line_MHz": 2.09}, "N1": {"Vzz_1e21_V_per_m2": -7.94, "asymmetry": 0.97, "isotope": "14N", "quadrupole_coupling_size_MHz": 3.92, "highest_NQR_line_MHz": 3.89}, "N2": {"Vzz_1e21_V_per_m2": -6.43, "asymmetry": 0.59, "isotope": "14N", "quadrupole_coupling_size_MHz": 3.18, "highest_NQR_line_MHz": 2.85}, "N3": {"Vzz_1e21_V_per_m2": -2.45, "asymmetry": 0.25, "isotope": "14N", "quadrupole_coupling_size_MHz": 1.21, "highest_NQR_line_MHz": 0.984}, "H1": {"Vzz_1e21_V_per_m2": 2.83, "asymmetry": 0.05, "isotope": "2H", "quadrupole_coupling_size_MHz": 0.195, "highest_NQR_line_MHz": 0.149}, "H2": {"Vzz_1e21_V_per_m2": 2.64, "asymmetry": 0.06, "isotope": "2H", "quadrupole_coupling_size_MHz": 0.182, "highest_NQR_line_MHz": 0.139}, "H3": {"Vzz_1e21_V_per_m2": 2.76, "asymmetry": 0.04, "isotope": "2H", "quadrupole_coupling_size_MHz": 0.19, "highest_NQR_line_MHz": 0.145}, "H4": {"Vzz_1e21_V_per_m2": 2.82, "asymmetry": 0.06, "isotope": "2H", "quadrupole_coupling_size_MHz": 0.195, "highest_NQR_line_MHz": 0.149}, "H5": {"Vzz_1e21_V_per_m2": 2.85, "asymmetry": 0.05, "isotope": "2H", "quadrupole_coupling_size_MHz": 0.197, "highest_NQR_line_MHz": 0.15}, "H6": {"Vzz_1e21_V_per_m2": 4.25, "asymmetry": 0.12, "isotope": "2H", "quadrupole_coupling_size_MHz": 0.293, "highest_NQR_line_MHz": 0.229}, "H7": {"Vzz_1e21_V_per_m2": 3.32, "asymmetry": 0.15, "isotope": "2H", "quadrupole_coupling_size_MHz": 0.23, "highest_NQR_line_MHz": 0.181}, "H8": {"Vzz_1e21_V_per_m2": 2.9, "asymmetry": 0.07, "isotope": "2H", "quadrupole_coupling_size_MHz": 0.2, "highest_NQR_line_MHz": 0.153}, "H9": {"Vzz_1e21_V_per_m2": 2.87, "asymmetry": 0.03, "isotope": "2H", "quadrupole_coupling_size_MHz": 0.199, "highest_NQR_line_MHz": 0.151}, "S1": {"Vzz_1e21_V_per_m2": -20.4, "asymmetry": 0.97, "isotope": "33S", "quadrupole_coupling_size_MHz": 34.2, "highest_NQR_line_MHz": 19.6}, "S2": {"Vzz_1e21_V_per_m2": 18.0, "asymmetry": 0.35, "isotope": "33S", "quadrupole_coupling_size_MHz": 30.1, "highest_NQR_line_MHz": 15.4}}}, "structure": {"cell": {"a": 7.368, "b": 8.261, "c": 12.437, "alpha": 92.29, "beta": 91.66, "gamma": 107.65}, "sites": [["Rb", "2i", 0.1938, 0.3628, 0.4384], ["V", "2i", 0.3285, 0.1685, 0.2093], ["C", "2i", 0.0984, 0.7848, 0.237], ["C", "2i", 0.1386, 0.537, 0.8179], ["C", "2i", 0.1954, 0.9499, 0.9931], ["C", "2i", 0.2816, 0.0808, 0.8222], ["C", "2i", 0.3074, 0.0878, 0.9343], ["C", "2i", 0.3944, 0.211, 0.7643], ["C", "2i", 0.4361, 0.644, 0.0756], ["C", "2i", 0.4502, 0.2279, 0.9865], ["C", "2i", 0.4643, 0.6511, 0.1854], ["O", "2i", 0.1539, 0.2489, 0.2049], ["O", "2i", 0.217, 0.6985, 0.5538], ["O", "2i", 0.2392, 0.0892, 0.604], ["O", "2i", 0.4716, 0.3235, 0.5998], ["O", "2i", 0.4816, 0.2728, 0.3062], ["O", "2i", 0.4816, 0.2394, 0.0905], ["N", "2i", 0.0874, 0.7936, 0.1332], ["N", "2i", 0.1995, 0.9454, 0.0977], ["N", "2i", 0.3666, 0.2066, 0.6493], ["H", "2i", 0.0312, 0.5474, 0.8736], ["H", "2i", 0.1009, 0.8401, 0.947], ["H", "2i", 0.173, 0.9754, 0.7811], ["H", "2i", 0.2095, 0.6595, 0.7855], ["H", "2i", 0.2443, 0.4882, 0.8562], ["H", "2i", 0.2553, 0.7928, 0.5072], ["H", "2i", 0.3285, 0.7148, 0.6033], ["H", "2i", 0.3262, 0.5396, 0.0351], ["H", "2i", 0.379, 0.5514, 0.2327], ["S", "2i", 0.0267, 0.4, 0.7036], ["S", "2i", 0.2379, 0.9427, 0.3264]], "relaxed_in": "r²SCAN+rVV10", "starting_structure": "a measured one from the Crystallography Open Database"}, "ground_state": {"method": "r²SCAN+rVV10", "program": "dft", "energy_above_hull_meV_per_atom": 316, "magnetic_order": "none"}, "notes_on_the_results": {"notes": ["By Löwdin's projections, V's d orbitals hold 3.37 electrons, and dxy + dx²−y² − (dxz + dyz)/2 − dz² is −0.09, with z along the axis of Vzz. These counts move charge from anions to cations, so they compare only between sites with like neighbours, and to about 0.03 electron. A positive imbalance makes Vzz more positive, but uneven p orbitals, which aren't counted, often outweigh it.", "Where the asymmetry is near 1, Vzz's sign and axis say little."]}, "run_times": {"this_property": ["r²SCAN+rVV10 single point with electric field gradients (62 atoms, 60 k-points): 43 s on 16 vCPUs (AMD EPYC).", "r²SCAN+rVV10 single point (62 atoms, 60 k-points): 66 s on 16 vCPUs (AMD EPYC).", "Together these used 29 vCPU-minutes."]}}